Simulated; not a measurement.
{"series": "CH2CCHCH* → CHCHCCH* + H*, on the clean faces of conductors", "what_changes": "the face", "about": "These values are gathered from the members' own records, and the series may have further members that aren't given here. A pair of members is compared in the methods that have both. The methods disagree on it if two put it in opposite orders, each by more than any stated margin, and it's otherwise too close to tell if one is within that margin. Signs are counted likewise. A percentage is null where the mean size is within the margin. Agreement between methods doesn't show that they're right.", "quantities": [{"quantity": "the reaction's energy, in eV", "methods_and_checks": ["Plane-wave PAW DFT. rev-vdW-DF2 made the structures and vibrations, from starts that learned potentials proposed, and r²SCAN+rVV10, optB88-vdW and RPBE are single points on those structures. optB88-vdW is close kin to rev-vdW-DF2, so their agreement shows little, and RPBE has no dispersion, so it binds large fragments too weakly. A star marks what is adsorbed. Each fragment is alone in its cell on a clean face, where a film that grows is crowded and rough. Energies are electronic, with no zero-point energy unless they say so. Against 9 binding energies of H, O and small molecules on Ru, Rh and Ir, derived from measurements, the mean absolute error was 0.33 eV (29% of the mean size) in rev-vdW-DF2, 0.49 (43%) in r²SCAN+rVV10, 0.33 (29%) in optB88-vdW and 0.29 (25%) in RPBE. In rev-vdW-DF2, all of them were too strong. RPBE's error is mostly that of NH₃ and two alkanes, which it binds too weakly or not at all. In rev-vdW-DF2, 7 differences between them of over 0.2 eV (0.61 on average) were 25% off, and 100% had the right sign. So rev-vdW-DF2 missed our pass mark (0.2 eV and 25%, with differences under 50% off and 85% right in sign). Trends between faces are barely tested. No measured case had a halogen, a precursor or a large ligand, or was on Mo or a compound."], "members": [{"member": "Rh(111)", "rev-vdW-DF2": -0.06, "r²SCAN+rVV10": -0.08, "optB88-vdW": 0.01, "RPBE": 0.0}, {"member": "Ru(10-15)", "rev-vdW-DF2": -0.29, "r²SCAN+rVV10": -0.35, "optB88-vdW": -0.19, "RPBE": -0.2}], "agreement": {"margin": 0.05, "all methods but RPBE": {"on_each_member's_sign": {"agree": 1, "disagree": 0, "too_close_to_tell": 1}, "on_each_pair's_order": {"agree": 1, "disagree": 0}}, "all methods": {"on_each_member's_sign": {"agree": 1, "disagree": 0, "too_close_to_tell": 1}, "on_each_pair's_order": {"agree": 1, "disagree": 0}}, "r²SCAN+rVV10 against rev-vdW-DF2": {"on_each_member's_sign": {"agree": 2, "disagree": 0}, "on_each_pair's_order": {"agree": 1, "disagree": 0}, "mean_difference": -0.04, "mean_absolute_difference_as_percent_of_the_mean_size": 22.9, "mean_absolute_difference_in_changes_between_members_as_percent_of_their_mean_size": 17.4}, "optB88-vdW against rev-vdW-DF2": {"on_each_member's_sign": {"agree": 1, "disagree": 0, "too_close_to_tell": 1}, "on_each_pair's_order": {"agree": 1, "disagree": 0}, "mean_difference": 0.085, "mean_absolute_difference_as_percent_of_the_mean_size": 48.6, "mean_absolute_difference_in_changes_between_members_as_percent_of_their_mean_size": 13.0}, "RPBE against rev-vdW-DF2": {"on_each_member's_sign": {"agree": 1, "disagree": 0, "too_close_to_tell": 1}, "on_each_pair's_order": {"agree": 1, "disagree": 0}, "mean_difference": 0.075, "mean_absolute_difference_as_percent_of_the_mean_size": 42.9, "mean_absolute_difference_in_changes_between_members_as_percent_of_their_mean_size": 13.0}}}, {"quantity": "the barrier, as the rise from the reactants to the highest of them, the top and the products, in eV", "methods_and_checks": ["Plane-wave PAW DFT. rev-vdW-DF2 made the structures and vibrations, from starts that learned potentials proposed, and r²SCAN+rVV10, optB88-vdW and RPBE are single points on those structures. optB88-vdW is close kin to rev-vdW-DF2, so their agreement shows little, and RPBE has no dispersion, so it binds large fragments too weakly. A star marks what is adsorbed. Each fragment is alone in its cell on a clean face, where a film that grows is crowded and rough. Energies are electronic, with no zero-point energy unless they say so. Against 15 barriers of small molecules on Ru, Rh, Ir and NiAl, derived from measurements (three are those of functionals that match molecular beams, one of them RPBE), the mean absolute error was 0.41 eV (46% of the mean size) in rev-vdW-DF2, 0.50 (55%) in r²SCAN+rVV10, 0.35 (39%) in optB88-vdW and 0.16 (18%) in RPBE. On average rev-vdW-DF2 put the 7 from the gas 0.56 eV (77%) too low, the 5 splittings on the surface 0.29 eV (31%) too low and the 3 recombinations 0.28 eV (22%) too high. In rev-vdW-DF2, 29 differences between them of over 0.2 eV (0.87 on average) were 58% off, and 86% had the right sign. So rev-vdW-DF2 missed our pass mark (0.2 eV and 25%, with differences under 50% off and 85% right in sign). RPBE met it. Trends between faces are barely tested. No measured case had a halogen, a precursor or a large ligand, or was on Mo or a silicide."], "members": [{"member": "Rh(111)", "rev-vdW-DF2": 0.53, "r²SCAN+rVV10": 0.55, "optB88-vdW": 0.61, "RPBE": 0.59}, {"member": "Ru(10-15)", "rev-vdW-DF2": 0.52, "r²SCAN+rVV10": 0.54, "optB88-vdW": 0.59, "RPBE": 0.6}], "agreement": {"margin": 0.05, "all methods but RPBE": {"on_each_member's_sign": {"agree": 2, "disagree": 0}, "on_each_pair's_order": {"agree": 0, "disagree": 0, "too_close_to_tell": 1}}, "all methods": {"on_each_member's_sign": {"agree": 2, "disagree": 0}, "on_each_pair's_order": {"agree": 0, "disagree": 0, "too_close_to_tell": 1}}, "r²SCAN+rVV10 against rev-vdW-DF2": {"on_each_member's_sign": {"agree": 2, "disagree": 0}, "on_each_pair's_order": {"agree": 0, "disagree": 0, "too_close_to_tell": 1}, "mean_difference": 0.02, "mean_absolute_difference_as_percent_of_the_mean_size": 3.8, "mean_absolute_difference_in_changes_between_members_as_percent_of_their_mean_size": null}, "optB88-vdW against rev-vdW-DF2": {"on_each_member's_sign": {"agree": 2, "disagree": 0}, "on_each_pair's_order": {"agree": 0, "disagree": 0, "too_close_to_tell": 1}, "mean_difference": 0.075, "mean_absolute_difference_as_percent_of_the_mean_size": 14.3, "mean_absolute_difference_in_changes_between_members_as_percent_of_their_mean_size": null}, "RPBE against rev-vdW-DF2": {"on_each_member's_sign": {"agree": 2, "disagree": 0}, "on_each_pair's_order": {"agree": 0, "disagree": 0, "too_close_to_tell": 1}, "mean_difference": 0.07, "mean_absolute_difference_as_percent_of_the_mean_size": 13.3, "mean_absolute_difference_in_changes_between_members_as_percent_of_their_mean_size": null}}}]}